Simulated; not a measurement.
{"formula": "NaAlSiO4", "space_group": "Pca2_1", "property": "point defect", "of": {"defect": "Al vacancy", "site": ["Al", "4a", 0.2203, 0.5472, -0.003]}, "method": {"name": "r²SCAN supercell at one k-point, searched from several starting structures in PBEsol, corrected for its size, and set against HSE06's band edges", "program": "VASP 6.6.1, with our DFT code for the band edges and the permittivity, and pydefect 0.10.1 for the correction"}, "notes": ["The remaining notes are on the crystal's structure and ground state.", "The gap in r²SCAN is typically 20 to 30% too narrow, by our tests."], "caution": "Some of these results are doubtful; see the notes after them.", "values": {"stable_charges": null, "transition_levels": null, "formation_energy_with_fermi_level_at_valence_band_top_eV": null, "formation_energy_with_fermi_level_in_mid_gap_eV": null}, "structure": {"cell": {"a": 10.259, "b": 5.16, "c": 13.999}, "sites": [["Na", "4a", 0.0243, 0.0487, 0], ["Na", "4a", 0.2123, 0.5582, 0.2476], ["Al", "4a", 0.0274, 0.9404, 0.7491], ["Al", "4a", 0.2203, 0.5472, -0.003], ["Si", "4a", 0.0312, 0.4412, 0.6224], ["Si", "4a", 0.2225, 0.0468, 0.3741], ["O", "4a", 0.0024, 0.856, 0.1515], ["O", "4a", -0.0075, 0.6241, 0.7124], ["O", "4a", 0.0575, 0.4882, 0.0296], ["O", "4a", 0.0708, 0.9875, 0.3482], ["O", "4a", 0.1837, 0.483, 0.5975], ["O", "4a", 0.1908, 0.9628, 0.7825], ["O", "4a", 0.2632, 0.8754, 0.4667], ["O", "4a", 0.2444, 0.3517, 0.3979]], "relaxed_in": "r²SCAN", "starting_structure": "a measured one from the Crystallography Open Database"}, "ground_state": {"method": "r²SCAN", "program": "our DFT code", "energy_above_hull_meV_per_atom": 0, "magnetic_order": "none"}, "notes_on_the_results": {"notes": ["Charges from +3 to −3 were calculated, in a supercell of 112 atoms whose images lie 10.3 Å apart. There, at one mean-value k-point, away from Γ, VASP relaxed 60 defect structures with PBEsol, and then, with r²SCAN, the best at each charge that the defect held. A relaxation stops, often at its first step in the second functional, once it is predicted to gain under 4 meV more in the first or 8 meV in the second, and that gain is counted. One that runs out of steps may have up to 50 meV left. The size correction (after Kumagai and Oba) uses a static permittivity of 4.6 to 5.6 by axis. Of two sites it is on the one that is lowest at a charge of −3, by 0.17 eV in PBEsol. Its other charges were started only there, and on another site its levels may differ.", "The band edges are HSE06's, by our DFT code, 6.5 eV apart. Aligned by the mean electrostatic potential, HSE06's valence-band top lies 0.84 eV below r²SCAN's, and its conduction-band bottom 0.26 eV above r²SCAN's, whose gap is 5.42 eV with the supercell's settings. Unless it is said below, a deep level stays put while those edges move, so its depth changes by that edge's shift.", "The defect's levels aren't settled, since at a charge of −1 a run didn't finish or didn't settle, and at a charge of +1 the whole cell rearranged. Started from the same rearrangement, the perfect supercell gains nothing that matters in PBEsol, so the rearrangement is the defect's own, and reaches too far for this cell.", "The study goes on without counting those runs of the defect, so none of the numbers below is settled. That leaves no calculated state at a charge of −1, though one there may be stable. It may lie far lower, so any formation energy below may be far too high, and any charge beyond those that were calculated is a guess. As the Fermi level rises through the gap, the defect's charge goes from +1 to 0, then −2, then −3. (+1/0) lies 1.55 eV above the valence-band top and 4.97 eV below the conduction-band bottom. (0/−2) isn't settled: at a charge of −1, a state that holds its hole may be missing. The charge of 0 may not be stable at all, since the state at a charge of −1 may lie lower. (−2/−3) lies 4.68 eV above the valence-band top and 1.84 eV below the conduction-band bottom: its hole traps itself on a single O (one with 1 Al, 2 Na and 1 Si neighbours). That comes from the closed shell's own orbital, counted from the band edge, which avoids the self-interaction that spreads such a carrier. This level moves with that edge, so HSE06's shift is no part of its depth.", "At a charge of −3, one Na atom nearby moves 2.8 Å, into the empty site, and then has 4 O at 2.15 to 2.33 Å. At a charge of 0, with one unpaired electron and 81% of the atoms' spin on two O, one O atom nearby moves 1.1 Å, and then has 1 O at 1.47 Å and 1 Si at 1.70 Å, while 4 other O atoms move 0.5 to 0.9 Å. At a charge of +1, with two unpaired electrons and 78% of the atoms' spin on two O, one O atom nearby moves 1.0 Å, and then has 1 O at 1.46 Å and 1 Si at 1.72 Å, while 4 other O atoms move 0.5 to 1.0 Å. At a charge of −2 the defect has the trapped hole. 87% of its orbital is on one O. The O's bond to Si, of 1.60 Å, lengthens by 0.06 Å, its bond to Al, of 2.25 Å, lengthens by 1.07 Å, and its 2 bonds to Na, of 2.33 to 2.53 Å, shorten by between 0.01 and 0.11 Å. The O moves 0.58 Å relative to those neighbours.", "Formation energy, not settled: 4.25 eV with the Fermi level in mid-gap (5.08 eV at the valence-band top and −4.11 eV at the conduction-band bottom), under the conditions of growth that favour the defect most, with a chemical potential, counted from the element at 0 K, of −6.90 eV for Al, in equilibrium with O₂ gas at 1000 K and 1 bar, solid NaAlSi₂O₆ from the Materials Project and solid Na₂SiO₃ from the Materials Project. Under the conditions that favour it least, it costs 5.81 eV more. Where the energy is below zero, the defect would form until it had moved the Fermi level.", "At a charge of −2 the defect can capture an electron from the conduction-band bottom, which frees 1.84 eV. Its luminescence isn't settled, since its levels aren't, so these numbers are only for information. The atoms then move, by 7.2 amu^½ Å in mass-weighted distance, and give 1.43 eV to phonons, so the emission peaks at 0.42 eV. Of that relaxation, 0.49 eV is the correction for the cell's size, mostly for the ions' polarisation beyond it. The motion and its forces are only those within the cell. By the forces that set off that motion, the phonons' mean energy is 89 meV, and so the Huang–Rhys factor is 16. That makes the band 0.84 eV wide at half its height in the cold, and 0.86 eV at 300 K. The two states' parabolas cross 0.03 eV up, which is the classical barrier to capture without light. Any error in HSE06's gap passes into these energies.", "At a charge of +3, +1, 0 and −1 at least one starting structure didn't settle, or rearranged the whole cell, and is left out. At a charge of −1 or above, the vacancy's holes can bond the anions around it in many ways. So further starting structures brought those anions together, or moved one towards the empty site. The most promising new structures, if any, were also relaxed in r²SCAN, and count where it finds them clearly lower. A still lower one isn't ruled out.", "These further numbers aren't settled. Another state at a charge of +1 isn't counted, since the whole cell rearranged. If it is counted, then by r²SCAN's own states, at +3, +2, +1, 0, −2 and −3, without the trapped one, (+1/−2) lies 3.09 eV above the valence-band top.", "Each charge's spin was chosen at a k-point that splits degenerate levels, and in PBEsol unless another came close there, so a higher one may be the true one. At a charge of −3 it has in effect become Na on Al's site beside a vacancy of Na. No barrier to that change was calculated, so a plain vacancy may persist, with other levels. Only the nearest neighbours are listed, so longer bonds may be left out."], "on_the_method": {"known_error": "This sort of defect wasn't checked systematically, but donors' levels deeper than 0.1 eV were 0.4 eV from measured ones on average, and anion vacancies' 0.6 eV; formation energies were 0.5 eV off for Schottky and Frenkel pairs, nearly all in halides, and a like calculation of neutral oxygen vacancies was 0.8 eV off."}}, "run_times": {"this_property": ["Our DFT code, r²SCAN single point (56 atoms, 16 k-points): 35 s on 4 vCPUs (AMD EPYC).", "Our DFT code, HSE06 single point (56 atoms, 8 k-points): 2.1 min on 32 vCPUs (AMD EPYC).", "Our DFT code, r²SCAN single point with band energies (56 atoms, 32 k-points, bands at 4 k-points): 24 s on 16 vCPUs (AMD EPYC).", "Our DFT code, r²SCAN DFPT Γ-point phonons, permittivity and Born charges with their ground state (56 atoms, 16 k-points, further k-points of its own for the field's response): 3.6 min on 16 vCPUs (AMD EPYC).", "pydefect, finite-size charge corrections, 71 runs: 2 to 4 s each on 4 vCPUs, summing to 3.0 min.", "Its runs, timed or not, include those on the perfect crystal, and any on an element, but not those behind its hull of competing phases."]}}